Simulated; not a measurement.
{"formula": "Nb5Si3", "space_group": "I4/mcm", "property": "relaxed structure and ground state", "method": {"name": "LDA", "program": "dft", "in_general": "The crystal is relaxed with density functional theory in a plane-wave PAW code, using LDA, the local density approximation, with spin. DFT starts from a learned potential's guess (PET-MAD or PET-OMat) where that lies near the starting structure, and from the starting structure too where the guess goes far. A few collinear magnetic orders are tried wherever a moment survives, and the relaxation keeps the starting symmetry unless such an order lowers it. All this is at 0 K, for perfectly ordered crystals, without zero-point energy, spin–orbit coupling, a Hubbard U or long-range dispersion forces.", "caveats": ["Its PAW files were made for PBE, and in tests two programs' LDA formation energies typically differed by 0.01 eV per atom, and by 0.02 in oxides."]}, "structure": {"cell": {"a": 6.512, "c": 11.732}, "sites": [["Nb", "4c", 0, 0, 0], ["Nb", "16l", 0.166, 0.666, 0.1493], ["Si", "4a", 0, 0, 0.25], ["Si", "8h", 0.3706, 0.8706, 0]], "relaxed_in": "LDA", "starting_structure": "a measured one from the Crystallography Open Database", "before_relaxation": {"space_group": "I4/mcm", "cell": {"a": 6.57, "c": 11.884}, "sites": [["Nb", "4c", 0, 0, 0], ["Nb", "16l", 0.166, 0.666, 0.15], ["Si", "4a", 0, 0, 0.25], ["Si", "8h", 0.375, 0.875, 0]]}}, "values": {"volume_Å3_per_atom": 15.55, "density_g_per_cm3": 7.33, "formation_energy_eV_per_atom": -0.717, "band_gap_eV": 0.0, "magnetic_order": "none"}, "measured": ["Measured at an unlisted temperature: a = 6.570 Å and c = 11.884 Å (Monatshefte für Chemie 86, 859, 1955; COD 1528784). The relaxed volume is 3.0% smaller. In the measured cell, the relaxed fractional coordinates put every atom within 0.05 Å of its measured place. One Si atom's nearest Si in the measured crystal lies at 2.32 Å, and in the relaxed one those two lie 2.38 Å apart. Either the calculation or the measurement may be at fault, since published coordinates are often much less sure than the cell."], "notes_on_the_results": {"notes": ["Relaxed Nb₅Si₃: space group I4/mcm, 16 atoms in the primitive cell, 15.55 Å³ per atom, 7.33 g/cm³", "Neighbours: Nb1 has 6 Si (4 at 2.56 and 2 at 2.93 Å) and 8 Nb at 2.99 Å. Nb2 has 5 Si (1 at 2.57, 2 at 2.61 and 2 at 2.70 Å) and 11 Nb at 2.82 to 3.50 Å. Si1 has 10 Nb (8 at 2.70 and 2 at 2.93 Å). Si2 has 1 Si at 2.38 Å and 8 Nb (2 at 2.56, 2 at 2.57 and 4 at 2.61 Å).", "Formation energy: −0.717 eV per atom, from bcc Nb (space group Im-3m) and Si (space group Fd-3m).", "Magnetism: no moments. No lower state came from starting with parallel spins.", "Band gap (LDA): none, so it is a metal. The density of states at the Fermi level, averaged over about 0.1 eV, is 0.39 per eV per atom."]}, "run_times": {"this_calculation": ["LDA single point, 5 runs (16 atoms): from 17 s (147 k-points, light settings) to 39 s (432 k-points) on 4 vCPUs (Intel Xeon), summing to 2.4 min.", "LDA relaxation (16 atoms, 144 k-points, 6 steps): 47 s on 4 vCPUs (Intel Xeon).", "LDA single point with band energies (16 atoms, 200 k-points, bands at 90 k-points): 5 s on 16 vCPUs (AMD EPYC).", "Together these used 14 vCPU-minutes."]}}